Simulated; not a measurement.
{"series": "GaN with n Y on cation sites, in a cell of 48 formula units, stress-free", "what_changes": "the number n", "about": "These values are gathered from the members' own records, and the series may have further members that aren't given here. A pair of members is compared in the methods that have both. The methods disagree on it if two put it in opposite orders, each by more than any stated margin, and it's otherwise too close to tell if one is within that margin. Signs are counted likewise. A percentage is null where the mean size is within the margin. Agreement between methods doesn't show that they're right.", "quantities": [{"quantity": "the rock salt phase's energy over the wurtzite phase's, in meV per formula unit", "methods_and_checks": ["DFT, from structures that the learned potential PET-MAD proposed. Each semilocal functional has its own relaxations, and any other method is a single point on those of r²SCAN+rVV10. Rock salt's cations are always quasi-random. The nearest checks against measurements follow, for r²SCAN+rVV10. The dopant's share past which rock salt is lower than wurtzite, against where it first appears in films: 33% off on 4 values (mark 25%). This missed our marks. It's 49% against 35 to 40% in AlScN, 37% against 58% in ZnMgO, and 19% against 30% in AlCrN."], "members": [{"member": "n = 0 (Ga48N48)", "r²SCAN+rVV10": 891.3, "r²SCAN": 947.1, "PBEsol": 860.5, "LDA": 880.6, "HSE06": 955.1, "RPA@r²SCAN": 882.7}, {"member": "n = 2 (Ga46Y2N48)", "r²SCAN+rVV10": 818.4, "r²SCAN": 873.6, "PBEsol": 782.5, "LDA": 799.9, "HSE06": 882.9}, {"member": "n = 4 (Ga44Y4N48)", "r²SCAN+rVV10": 745.7, "r²SCAN": 800.3, "PBEsol": 707.4, "LDA": 721.6, "HSE06": 811.0}, {"member": "n = 8 (Ga40Y8N48)", "note": "Its own record lists a doubt. In r²SCAN, the rock salt phase distorted past our own limit of 0.40 Å rms.", "r²SCAN+rVV10": 622.7, "PBEsol": 585.2, "LDA": 595.3, "HSE06": 678.5}, {"member": "n = 12 (Ga36Y12N48)", "note": "Its own record lists a doubt. In r²SCAN, the rock salt phase distorted past our own limit of 0.40 Å rms.", "r²SCAN+rVV10": 516.2, "PBEsol": 482.7, "LDA": 488.5, "HSE06": 573.0}, {"member": "n = 16 (Ga32Y16N48)", "note": "Its own record lists a doubt. In r²SCAN, the rock salt phase distorted past our own limit of 0.40 Å rms. In LDA, the rock salt phase distorted past our own limit of 0.40 Å rms.", "r²SCAN+rVV10": 403.4, "PBEsol": 373.4, "HSE06": 454.9}, {"member": "n = 20 (Ga28Y20N48)", "note": "Its own record lists a doubt. In r²SCAN, the rock salt phase distorted past our own limit of 0.40 Å rms.", "r²SCAN+rVV10": 289.2, "PBEsol": 269.4, "LDA": 265.3, "HSE06": 341.2}, {"member": "n = 24 (Ga24Y24N48)", "note": "Its own record lists a doubt. In r²SCAN, the rock salt phase distorted past our own limit of 0.40 Å rms.", "r²SCAN+rVV10": 230.5, "PBEsol": 215.2, "LDA": 209.2, "HSE06": 279.4}], "agreement": {"margin": 2.0, "all methods": {"on_each_member's_sign": {"agree": 8, "disagree": 0}, "on_each_pair's_order": {"agree": 28, "disagree": 0}}, "PBEsol against r²SCAN+rVV10": {"on_each_member's_sign": {"agree": 8, "disagree": 0}, "on_each_pair's_order": {"agree": 28, "disagree": 0}, "mean_difference": -30.1, "mean_absolute_difference_as_percent_of_the_mean_size": 5.3, "mean_absolute_difference_in_changes_between_members_as_percent_of_their_mean_size": 3.2}, "HSE06 against r²SCAN+rVV10": {"on_each_member's_sign": {"agree": 8, "disagree": 0}, "on_each_pair's_order": {"agree": 28, "disagree": 0}, "mean_difference": 57.3, "mean_absolute_difference_as_percent_of_the_mean_size": 10.2, "mean_absolute_difference_in_changes_between_members_as_percent_of_their_mean_size": 2.6}, "LDA against r²SCAN+rVV10": {"on_each_member's_sign": {"agree": 7, "disagree": 0}, "on_each_pair's_order": {"agree": 21, "disagree": 0}, "mean_difference": -21.9, "mean_absolute_difference_as_percent_of_the_mean_size": 3.7, "mean_absolute_difference_in_changes_between_members_as_percent_of_their_mean_size": 2.2}, "r²SCAN against r²SCAN+rVV10": {"on_each_member's_sign": {"agree": 3, "disagree": 0}, "on_each_pair's_order": {"agree": 3, "disagree": 0}, "mean_difference": 55.2, "mean_absolute_difference_as_percent_of_the_mean_size": 6.7, "mean_absolute_difference_in_changes_between_members_as_percent_of_their_mean_size": 0.8}}}, {"quantity": "the wurtzite phase's gap, in eV", "methods_and_checks": ["DFT, from structures that the learned potential PET-MAD proposed. Each semilocal functional has its own relaxations, and any other method is a single point on those of r²SCAN+rVV10. The gap counts a defect's level. The nearest checks against measurements follow. The HSE06 gap, against AlScN, AlBN, AlYN and ZnMgO films: 12% off on 13 values (mark 10%); the changes are 39% off; 7 of 8 go the right way. This missed our marks."], "members": [{"member": "n = 0 (Ga48N48)", "r²SCAN+rVV10": 2.37, "r²SCAN": 2.36, "PBEsol": 1.89, "LDA": 2.13, "HSE06": 3.26, "G₀W₀@r²SCAN": 3.6}, {"member": "n = 2 (Ga46Y2N48)", "r²SCAN+rVV10": 2.38, "r²SCAN": 2.38, "PBEsol": 1.92, "LDA": 2.14, "HSE06": 3.26}, {"member": "n = 4 (Ga44Y4N48)", "r²SCAN+rVV10": 2.35, "r²SCAN": 2.34, "PBEsol": 1.9, "LDA": 2.13, "HSE06": 3.21}, {"member": "n = 8 (Ga40Y8N48)", "r²SCAN+rVV10": 2.33, "r²SCAN": 2.33, "PBEsol": 1.89, "LDA": 2.07, "HSE06": 3.16}, {"member": "n = 12 (Ga36Y12N48)", "r²SCAN+rVV10": 2.25, "r²SCAN": 2.25, "PBEsol": 1.82, "LDA": 1.99, "HSE06": 3.09}, {"member": "n = 16 (Ga32Y16N48)", "r²SCAN+rVV10": 2.26, "r²SCAN": 2.27, "PBEsol": 1.85, "LDA": 2.0, "HSE06": 3.06}, {"member": "n = 20 (Ga28Y20N48)", "r²SCAN+rVV10": 2.11, "r²SCAN": 2.13, "PBEsol": 1.72, "LDA": 1.84, "HSE06": 2.91}, {"member": "n = 24 (Ga24Y24N48)", "r²SCAN+rVV10": 2.19, "r²SCAN": 2.23, "PBEsol": 1.8, "LDA": 1.89, "HSE06": 2.94}], "agreement": {"margin": 0.03, "all methods": {"on_each_member's_sign": {"agree": 8, "disagree": 0}, "on_each_pair's_order": {"agree": 19, "disagree": 0, "too_close_to_tell": 9}}, "r²SCAN against r²SCAN+rVV10": {"on_each_member's_sign": {"agree": 8, "disagree": 0}, "on_each_pair's_order": {"agree": 21, "disagree": 0, "too_close_to_tell": 7}, "mean_difference": 0.00625, "mean_absolute_difference_as_percent_of_the_mean_size": 0.5, "mean_absolute_difference_in_changes_between_members_as_percent_of_their_mean_size": 16.8}, "PBEsol against r²SCAN+rVV10": {"on_each_member's_sign": {"agree": 8, "disagree": 0}, "on_each_pair's_order": {"agree": 20, "disagree": 0, "too_close_to_tell": 8}, "mean_difference": -0.431, "mean_absolute_difference_as_percent_of_the_mean_size": 18.9, "mean_absolute_difference_in_changes_between_members_as_percent_of_their_mean_size": 35.1}, "LDA against r²SCAN+rVV10": {"on_each_member's_sign": {"agree": 8, "disagree": 0}, "on_each_pair's_order": {"agree": 23, "disagree": 0, "too_close_to_tell": 5}, "mean_difference": -0.256, "mean_absolute_difference_as_percent_of_the_mean_size": 11.2, "mean_absolute_difference_in_changes_between_members_as_percent_of_their_mean_size": 24.4}, "HSE06 against r²SCAN+rVV10": {"on_each_member's_sign": {"agree": 8, "disagree": 0}, "on_each_pair's_order": {"agree": 22, "disagree": 0, "too_close_to_tell": 6}, "mean_difference": 0.831, "mean_absolute_difference_as_percent_of_the_mean_size": 36.5, "mean_absolute_difference_in_changes_between_members_as_percent_of_their_mean_size": 49.7}}}, {"quantity": "the barrier to uniform reversal by the layered hexagonal structure, in meV per formula unit", "methods_and_checks": ["DFT, from structures that the learned potential PET-MAD proposed. Each semilocal functional has its own relaxations, and any other method is a single point on those of r²SCAN+rVV10. A barrier is its top over the starting state, so it leaves out the larger climb from any lower structure on the way. Barriers have no measured values. The nearest checks against measurements follow, for r²SCAN+rVV10. The steepest slope of a uniform reversal's energy against its polarisation, in stress-free cells, against alloy films' coercive fields: 4.0 times as large on 9 values (mark 50%). This missed our marks. In clamped AlScN it's 6 times. Films switch by nuclei and moving walls. That slope's relative changes, against those of coercive fields: the changes are 39% off; 12 of 14 go the right way. This met our marks."], "members": [{"member": "n = 0 (Ga48N48)", "r²SCAN+rVV10": 490.2, "r²SCAN": 495.4, "PBEsol": 468.1, "LDA": 487.0, "HSE06": 489.7, "RPA@r²SCAN": 488.3}, {"member": "n = 2 (Ga46Y2N48)", "r²SCAN+rVV10": 454.6, "r²SCAN": 460.6, "PBEsol": 431.1, "LDA": 448.0, "HSE06": 455.3}, {"member": "n = 4 (Ga44Y4N48)", "r²SCAN+rVV10": 415.9, "r²SCAN": 422.2, "PBEsol": 391.7, "LDA": 406.8, "HSE06": 417.6}, {"member": "n = 8 (Ga40Y8N48)", "r²SCAN+rVV10": 358.6, "r²SCAN": 365.0, "PBEsol": 331.9, "LDA": 344.4, "HSE06": 360.6}, {"member": "n = 12 (Ga36Y12N48)", "r²SCAN+rVV10": 311.0, "r²SCAN": 317.5, "PBEsol": 283.6, "LDA": 294.0, "HSE06": 313.3}, {"member": "n = 16 (Ga32Y16N48)", "r²SCAN+rVV10": 250.4, "r²SCAN": 256.3, "PBEsol": 225.6, "LDA": 233.3, "HSE06": 252.6}, {"member": "n = 20 (Ga28Y20N48)", "r²SCAN+rVV10": 179.5, "r²SCAN": 184.6, "PBEsol": 160.5, "LDA": 165.8, "HSE06": 182.3}, {"member": "n = 24 (Ga24Y24N48)", "r²SCAN+rVV10": 142.6, "r²SCAN": 149.4, "PBEsol": 123.9, "LDA": 126.7, "HSE06": 146.6}], "agreement": {"margin": 2.0, "all methods": {"on_each_member's_sign": {"agree": 8, "disagree": 0}, "on_each_pair's_order": {"agree": 28, "disagree": 0}}, "r²SCAN against r²SCAN+rVV10": {"on_each_member's_sign": {"agree": 8, "disagree": 0}, "on_each_pair's_order": {"agree": 28, "disagree": 0}, "mean_difference": 6.02, "mean_absolute_difference_as_percent_of_the_mean_size": 1.9, "mean_absolute_difference_in_changes_between_members_as_percent_of_their_mean_size": 0.5}, "PBEsol against r²SCAN+rVV10": {"on_each_member's_sign": {"agree": 8, "disagree": 0}, "on_each_pair's_order": {"agree": 28, "disagree": 0}, "mean_difference": -23.3, "mean_absolute_difference_as_percent_of_the_mean_size": 7.2, "mean_absolute_difference_in_changes_between_members_as_percent_of_their_mean_size": 2.5}, "LDA against r²SCAN+rVV10": {"on_each_member's_sign": {"agree": 8, "disagree": 0}, "on_each_pair's_order": {"agree": 28, "disagree": 0}, "mean_difference": -12.1, "mean_absolute_difference_as_percent_of_the_mean_size": 3.7, "mean_absolute_difference_in_changes_between_members_as_percent_of_their_mean_size": 3.9}, "HSE06 against r²SCAN+rVV10": {"on_each_member's_sign": {"agree": 8, "disagree": 0}, "on_each_pair's_order": {"agree": 28, "disagree": 0}, "mean_difference": 1.9, "mean_absolute_difference_as_percent_of_the_mean_size": 0.6, "mean_absolute_difference_in_changes_between_members_as_percent_of_their_mean_size": 1.0}}}, {"quantity": "the barrier on the lowest free path found, in meV per formula unit", "methods_and_checks": ["DFT, from structures that the learned potential PET-MAD proposed. Each semilocal functional has its own relaxations, and any other method is a single point on those of r²SCAN+rVV10. A barrier is its top over the starting state, so it leaves out the larger climb from any lower structure on the way. On a free path the rows of atoms needn't reverse in step, so its barrier depends on the cell's size. The main method is r²SCAN+rVV10. The other methods have only the saddle that is highest in the main one. Barriers have no measured values. The nearest checks against measurements follow, for r²SCAN+rVV10. The steepest slope of a uniform reversal's energy against its polarisation, in stress-free cells, against alloy films' coercive fields: 4.0 times as large on 9 values (mark 50%). This missed our marks. In clamped AlScN it's 6 times. Films switch by nuclei and moving walls. That slope's relative changes, against those of coercive fields: the changes are 39% off; 12 of 14 go the right way. This met our marks."], "members": [{"member": "n = 0 (Ga48N48)", "r²SCAN+rVV10": 126.2, "r²SCAN": 120.0, "PBEsol": 118.5, "LDA": 126.6, "HSE06": 116.4}, {"member": "n = 2 (Ga46Y2N48)", "r²SCAN+rVV10": 112.3, "r²SCAN": 105.7, "PBEsol": 105.4, "LDA": 113.4, "HSE06": 102.0}, {"member": "n = 4 (Ga44Y4N48)", "r²SCAN+rVV10": 101.7, "r²SCAN": 95.5, "PBEsol": 95.6, "LDA": 102.6, "HSE06": 92.5}, {"member": "n = 8 (Ga40Y8N48)", "r²SCAN+rVV10": 90.2, "r²SCAN": 85.5, "PBEsol": 85.3, "LDA": 90.8, "HSE06": 83.2}, {"member": "n = 12 (Ga36Y12N48)", "r²SCAN+rVV10": 87.0, "r²SCAN": 80.4, "PBEsol": 81.4, "LDA": 88.0, "HSE06": 76.6}, {"member": "n = 16 (Ga32Y16N48)", "r²SCAN+rVV10": 52.6, "r²SCAN": 47.4, "PBEsol": 51.1, "LDA": 55.7, "HSE06": 45.5}, {"member": "n = 20 (Ga28Y20N48)", "r²SCAN+rVV10": 46.7, "r²SCAN": 43.2, "PBEsol": 43.1, "LDA": 46.2, "HSE06": 41.9}, {"member": "n = 24 (Ga24Y24N48)", "r²SCAN+rVV10": 38.8, "r²SCAN": 37.6, "PBEsol": 36.5, "LDA": 37.6, "HSE06": 36.8}], "agreement": {"margin": 2.0, "all methods": {"on_each_member's_sign": {"agree": 8, "disagree": 0}, "on_each_pair's_order": {"agree": 28, "disagree": 0}}, "r²SCAN against r²SCAN+rVV10": {"on_each_member's_sign": {"agree": 8, "disagree": 0}, "on_each_pair's_order": {"agree": 28, "disagree": 0}, "mean_difference": -5.02, "mean_absolute_difference_as_percent_of_the_mean_size": 6.1, "mean_absolute_difference_in_changes_between_members_as_percent_of_their_mean_size": 5.4}, "PBEsol against r²SCAN+rVV10": {"on_each_member's_sign": {"agree": 8, "disagree": 0}, "on_each_pair's_order": {"agree": 28, "disagree": 0}, "mean_difference": -4.83, "mean_absolute_difference_as_percent_of_the_mean_size": 5.9, "mean_absolute_difference_in_changes_between_members_as_percent_of_their_mean_size": 6.8}, "LDA against r²SCAN+rVV10": {"on_each_member's_sign": {"agree": 8, "disagree": 0}, "on_each_pair's_order": {"agree": 28, "disagree": 0}, "mean_difference": 0.675, "mean_absolute_difference_as_percent_of_the_mean_size": 1.3, "mean_absolute_difference_in_changes_between_members_as_percent_of_their_mean_size": 3.7}, "HSE06 against r²SCAN+rVV10": {"on_each_member's_sign": {"agree": 8, "disagree": 0}, "on_each_pair's_order": {"agree": 28, "disagree": 0}, "mean_difference": -7.58, "mean_absolute_difference_as_percent_of_the_mean_size": 9.2, "mean_absolute_difference_in_changes_between_members_as_percent_of_their_mean_size": 8.9}}}, {"quantity": "the polarisation that reverses by the layered hexagonal structure, in μC/cm²", "methods_and_checks": ["DFT, from structures that the learned potential PET-MAD proposed. Each semilocal functional has its own relaxations, and any other method is a single point on those of r²SCAN+rVV10. The nearest checks against measurements follow, for r²SCAN+rVV10. The polarisation, against the remanent one of AlScN, AlBN, AlYN, AlGdN, GaScN and ZnMgO films: 7% off on 15 values (mark 10%); the changes are 37% off; 6 of 6 go the right way. This met our marks."], "members": [{"member": "n = 0 (Ga48N48)", "r²SCAN+rVV10": 134.2, "r²SCAN": 133.5, "PBEsol": 133.7, "LDA": 136.6}, {"member": "n = 2 (Ga46Y2N48)", "r²SCAN+rVV10": 131.3, "r²SCAN": 130.6, "PBEsol": 130.9, "LDA": 133.6}, {"member": "n = 4 (Ga44Y4N48)", "r²SCAN+rVV10": 127.2, "r²SCAN": 126.6, "PBEsol": 127.0, "LDA": 129.5}, {"member": "n = 8 (Ga40Y8N48)", "r²SCAN+rVV10": 120.6, "r²SCAN": 120.0, "PBEsol": 120.4, "LDA": 122.7}, {"member": "n = 12 (Ga36Y12N48)", "r²SCAN+rVV10": 113.0, "r²SCAN": 112.7, "PBEsol": 113.0, "LDA": 115.0}, {"member": "n = 16 (Ga32Y16N48)", "r²SCAN+rVV10": 106.0, "r²SCAN": 105.9, "PBEsol": 106.0, "LDA": 107.8}, {"member": "n = 20 (Ga28Y20N48)", "r²SCAN+rVV10": 99.4, "r²SCAN": 99.7, "PBEsol": 99.7, "LDA": 101.1}, {"member": "n = 24 (Ga24Y24N48)", "r²SCAN+rVV10": 82.8, "r²SCAN": 83.7, "PBEsol": 83.4, "LDA": 83.9}], "agreement": {"margin": 0.3, "all methods": {"on_each_member's_sign": {"agree": 8, "disagree": 0}, "on_each_pair's_order": {"agree": 28, "disagree": 0}}, "r²SCAN against r²SCAN+rVV10": {"on_each_member's_sign": {"agree": 8, "disagree": 0}, "on_each_pair's_order": {"agree": 28, "disagree": 0}, "mean_difference": -0.225, "mean_absolute_difference_as_percent_of_the_mean_size": 0.5, "mean_absolute_difference_in_changes_between_members_as_percent_of_their_mean_size": 3.0}, "PBEsol against r²SCAN+rVV10": {"on_each_member's_sign": {"agree": 8, "disagree": 0}, "on_each_pair's_order": {"agree": 28, "disagree": 0}, "mean_difference": -0.05, "mean_absolute_difference_as_percent_of_the_mean_size": 0.2, "mean_absolute_difference_in_changes_between_members_as_percent_of_their_mean_size": 2.0}, "LDA against r²SCAN+rVV10": {"on_each_member's_sign": {"agree": 8, "disagree": 0}, "on_each_pair's_order": {"agree": 28, "disagree": 0}, "mean_difference": 1.96, "mean_absolute_difference_as_percent_of_the_mean_size": 1.7, "mean_absolute_difference_in_changes_between_members_as_percent_of_their_mean_size": 2.3}}}]}